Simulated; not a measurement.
{"material": "amorphous In₈₄Zn₁₆ oxide", "family": "amorphous oxide semiconductors", "design": {"base": "In", "second": "Zn", "second_percent": 16, "third": null, "third_percent": 0, "fourth": null, "fourth_percent": 0}, "nominal_atomic_percent": {"In": 34.71, "O": 58.68, "Zn": 6.61}, "method": "One cell of this glass, which learned potentials quenched from the melt and DFT then relaxed. One cell's values scatter about the glass's. Springs kept the hot anions from pairing. So fast a quench leaves more disorder than a real glass has, and the composition may really crystallise or unmix. VASP then calculated the cells in r²SCAN+rVV10 at one k-point, without spin. A cell counts as relaxed if no force is over 0.15 eV/Å. A learned potential proposes how the ions follow a strain or a field, and directions in which it slides are pinned. That can leave one cell's modulus a fifth too high. The moduli are Voigt's averages, an upper bound. Neighbours are counted within 1.32 times the cation's usual distance to its three nearest anions, and their means are over the cations. The mean bond length averages each kind of bond's median. The formation energy is from the elements' crystals and molecules, whose runs had their own cutoff and k-meshes, with no correction. The electrons' responses are plain r²SCAN's. The spectrum is of independent electrons on a finer mesh, with the empty bands raised by HSE06's shift. Tauc's line is fitted where α is 30,000 to 200,000 per cm, and no gap is given where it ends well below the cells' lowest transitions. The index is at 633 nm, from ε∞ in a finite field, with that spectrum's dispersion.", "check_against_measurements": {"summary": "Against measurements on dense films and bulk glasses of oxides and oxynitrides, this method's mean error, and its root-mean-square error in a change, were: density 1% low and 5% (45 cases); Young's modulus 18% low and 21% (29 cases); index 1% high and 3% (34 cases); dielectric constant κ 3% low and 37% (76 cases); Tauc gap 13% low and 23% (31 cases, and 1 with no value). Over amorphous materials of all sorts, they were 1% high and 2% for 50 bond lengths, and 1% high and 13% for 53 coordination numbers. No formation energy or thermal conductivity was compared.", "properties": {"density": {"bar": "met", "least_change_taken_as_resolved": "12%"}, "Young's modulus": {"bar": "missed, with an error in a change of 21% (23% among films), against a bar of 11% and 64% for predicting no change", "least_change_taken_as_resolved": "26%"}, "refractive index": {"bar": "missed, with an error in a change of 4.1% among films, against a bar of 3.5% and 19% for predicting no change", "least_change_taken_as_resolved": "7%"}, "dielectric constant κ": {"bar": "missed, with an error in a change of 37% (45% among films), against a bar of 15% and 90% for predicting no change", "least_change_taken_as_resolved": "57%"}, "mean bond length": {"bar": "missed, with an error in a change of 2.7% among films, against a bar of 2% and 22% for predicting no change", "least_change_taken_as_resolved": "4%"}, "mean coordination number": {"bar": "missed, with an error in a change of 13% (15% among films), against a bar of 10% and 69% for predicting no change", "least_change_taken_as_resolved": "17%"}}}, "atoms_in_the_cell": {"In": 34, "O": 58, "Zn": 7}, "density_g_per_cm3": 6.645, "youngs_modulus_gpa": 101.888, "mean_coordination": 5.317, "mean_bond_length_angstrom": 2.137, "formation_energy_ev_per_atom": -1.72, "bulk_modulus_gpa": 104.134, "shear_modulus_gpa": 38.105, "failures": [], "structure_from_the_learned_potential": {"cubic_cell_side_angstrom": 10.992, "positions_angstrom": {"In": [[0.193, 4.509, 0.658], [8.265, 2.973, 2.086], [7.823, 0.167, 7.806], [2.694, 8.146, 5.063], [2.844, 5.011, 3.22], [7.783, 5.218, 10.22], [0.787, 7.943, 2.061], [2.643, 10.403, 7.215], [6.105, 6.798, 4.574], [5.669, 4.651, 1.655], [8.409, 7.014, 1.794], [9.814, 10.937, 1.676], [5.221, 7.351, 7.797], [2.31, 2.247, 8.758], [9.578, 2.254, 9.793], [5.664, 2.335, 10.014], [6.816, 4.399, 7.444], [3.141, 4.85, 6.582], [2.181, 2.071, 1.305], [7.865, 9.463, 10.318], [4.616, 10.459, 10.324], [2.038, 7.772, 9.814], [3.882, 8.607, 2.208], [8.447, 7.375, 7.478], [8.884, 9.177, 4.619], [5.447, 9.794, 5.59], [2.729, 1.589, 4.854], [7.581, 1.147, 4.797], [5.148, 1.258, 2.079], [10.721, 1.483, 6.612], [0.506, 10.61, 10.12], [10.726, 4.9, 7.775], [5.167, 7.307, 10.773], [3.236, 4.753, 10.298]], "O": [[4.153, 3.35, 8.914], [8.705, 1.112, 2.929], [1.893, 1.442, 6.813], [4.654, 8.279, 4.194], [2.369, 6.102, 5.085], [10.605, 6.954, 8.393], [0.621, 1.292, 4.446], [6.92, 6.283, 8.54], [10.4, 9.404, 3.12], [3.712, 6.648, 9.144], [3.242, 0.273, 8.981], [5.479, 5.28, 10.683], [1.187, 3.766, 2.511], [7.75, 5.028, 1.367], [1.778, 4.359, 8.003], [8.988, 1.859, 7.86], [9.19, 0.105, 5.805], [9.881, 2.796, 0.775], [8.624, 9.319, 8.39], [6.346, 0.461, 6.453], [9.402, 0.091, 10.558], [9.314, 3.943, 3.57], [10.701, 3.533, 6.047], [3.872, 8.633, 6.867], [7.927, 7.386, 3.749], [4.12, 1.397, 0.215], [5.152, 5.521, 6.52], [2.612, 6.844, 2.214], [0.851, 0.399, 1.056], [7.259, 3.434, 9.241], [8.405, 7.224, 10.636], [1.469, 5.929, 10.622], [6.627, 8.011, 6.289], [0.422, 8.635, 0.076], [3.498, 3.53, 4.975], [6.549, 0.396, 9.672], [1.224, 9.445, 5.858], [6.426, 2.686, 1.011], [1.269, 9.316, 8.587], [5.26, 5.17, 3.625], [6.176, 2.131, 3.607], [3.662, 10.821, 5.374], [2.1, 9.195, 3.231], [0.366, 1.35, 8.925], [3.245, 1.376, 2.885], [1.703, 3.196, 10.628], [9.744, 7.988, 5.992], [3.665, 4.113, 1.437], [3.494, 8.72, 0.074], [8.302, 9.283, 1.359], [5.875, 8.794, 9.542], [7.023, 10.078, 4.132], [10.426, 6.417, 1.478], [5.21, 10.235, 1.557], [7.129, 3.29, 5.735], [8.739, 5.306, 6.909], [5.841, 7.509, 1.735], [9.864, 4.507, 9.716]], "Zn": [[5.465, 3.523, 4.727], [8.907, 4.241, 5.343], [10.973, 3.057, 3.885], [0.819, 10.404, 4.109], [6.687, 9.307, 2.397], [0.073, 8.563, 7.214], [10.342, 7.099, 10.34]]}}, "structure_relaxed_by_dft": {"cubic_cell_side_angstrom": 10.974, "positions_angstrom": {"In": [[0.194, 4.498, 0.661], [8.238, 2.976, 2.094], [7.816, 0.167, 7.787], [2.687, 8.13, 5.034], [2.834, 4.986, 3.243], [7.778, 5.21, 10.206], [0.786, 7.931, 2.054], [2.639, 10.379, 7.201], [6.081, 6.765, 4.601], [5.644, 4.647, 1.649], [8.397, 7.007, 1.795], [9.792, 10.919, 1.687], [5.222, 7.352, 7.776], [2.302, 2.231, 8.744], [9.541, 2.25, 9.777], [5.651, 2.328, 9.984], [6.815, 4.38, 7.434], [3.166, 4.846, 6.611], [2.177, 2.067, 1.314], [7.842, 9.455, 10.313], [4.602, 10.429, 10.314], [2.017, 7.744, 9.765], [3.875, 8.575, 2.194], [8.44, 7.366, 7.481], [8.868, 9.164, 4.623], [5.441, 9.788, 5.577], [2.721, 1.594, 4.854], [7.578, 1.162, 4.796], [5.15, 1.251, 2.068], [10.704, 1.476, 6.592], [0.503, 10.591, 10.111], [10.715, 4.886, 7.757], [5.143, 7.275, 10.729], [3.225, 4.732, 10.268]], "O": [[4.158, 3.34, 8.852], [8.758, 1.147, 2.975], [1.885, 1.432, 6.805], [4.658, 8.266, 4.183], [2.386, 6.089, 5.109], [10.625, 6.94, 8.383], [0.62, 1.292, 4.433], [6.903, 6.27, 8.535], [10.379, 9.371, 3.116], [3.685, 6.617, 9.078], [3.229, 0.263, 8.976], [5.442, 5.248, 10.646], [1.182, 3.756, 2.511], [7.724, 5.029, 1.363], [1.778, 4.347, 8.007], [8.972, 1.867, 7.83], [9.179, 0.09, 5.806], [9.854, 2.796, 0.777], [8.61, 9.3, 8.384], [6.328, 0.483, 6.446], [9.378, 0.097, 10.547], [9.293, 3.989, 3.541], [10.682, 3.527, 6.028], [3.864, 8.617, 6.851], [7.867, 7.409, 3.73], [4.108, 1.392, 0.208], [5.174, 5.526, 6.49], [2.596, 6.823, 2.258], [0.843, 0.404, 1.066], [7.264, 3.418, 9.233], [8.383, 7.226, 10.617], [1.48, 5.922, 10.628], [6.633, 8.021, 6.284], [0.425, 8.626, 0.076], [3.494, 3.529, 4.988], [6.538, 0.387, 9.647], [1.224, 9.432, 5.833], [6.424, 2.678, 0.989], [1.266, 9.308, 8.566], [5.245, 5.158, 3.619], [6.207, 2.156, 3.565], [3.667, 10.819, 5.371], [2.11, 9.2, 3.208], [0.353, 1.345, 8.918], [3.263, 1.393, 2.893], [1.705, 3.184, 10.607], [9.727, 7.952, 5.975], [3.645, 4.102, 1.444], [3.473, 8.679, 0.059], [8.277, 9.28, 1.37], [5.859, 8.776, 9.518], [7.012, 10.093, 4.127], [10.404, 6.406, 1.472], [5.205, 10.202, 1.544], [7.129, 3.277, 5.72], [8.724, 5.303, 6.908], [5.809, 7.464, 1.711], [9.854, 4.516, 9.705]], "Zn": [[5.456, 3.508, 4.718], [8.898, 4.261, 5.324], [10.929, 3.047, 3.868], [0.817, 10.39, 4.086], [6.666, 9.251, 2.426], [0.085, 8.538, 7.188], [10.326, 7.072, 10.333]]}}, "run_times": ["melt and quench on the learned potential PET-MAD-S 1.6 (with VASP's single points, to correct its pressure), 6 runs (97 to 99 atoms): 2,306 to 5,803 s each on 16 vCPUs (AMD EPYC, Intel Xeon).", "r²SCAN+rVV10 relaxation in VASP, 6 runs (97 to 99 atoms): 1,176 to 9,926 s each on 16 vCPUs (AMD EPYC, Intel Xeon).", "r²SCAN response to a field in VASP, 4 runs (97 to 99 atoms): 1,657 to 3,295 s each on 16 vCPUs (AMD EPYC, Intel Xeon).", "r²SCAN+rVV10 force constants in VASP, 4 runs (97 to 99 atoms): 1,352 to 2,755 s each on 16 vCPUs (AMD EPYC, Intel Xeon).", "r²SCAN+rVV10 elastic constants in VASP, 6 runs (97 to 99 atoms): 2,232 to 4,121 s each on 16 vCPUs (AMD EPYC, Intel Xeon).", "HSE06 levels in VASP, 4 runs (97 to 99 atoms): 198 to 373 s each on 16 vCPUs (AMD EPYC, Intel Xeon).", "r²SCAN optical spectrum in VASP, 4 runs (97 to 99 atoms): 1,953 to 2,396 s each on 16 vCPUs (AMD EPYC, Intel Xeon)."]}